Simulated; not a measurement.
{"formula": "Co2RhIr", "space_group": "I-4m2", "property": "electric field gradients and quadrupole couplings", "method": {"name": "r²SCAN", "program": "dft", "known_error": "These runs use the DFT code's usual PAW data, as the ground state did."}, "notes": ["The gradients are for atoms at rest. Vzz is the tensor's principal value of largest size. A coupling is the size of eQVzz/h, for the isotope's tabulated quadrupole moment Q (Stone, IAEA, INDC(NDS)-0833, 2021). A site's number counts its element's sites in the structure's order.", "Spin–orbit coupling is left out, which can move the gradients at and beside Ir. In our tests it moved some heavy elements' by next to nothing, and Bi's in Bi₂Se₃ by over half.", "The gradients are those of the magnetic state, whose order, uneven filling of the orbitals or slight distortion can give a site a gradient or an asymmetry that the structure's symmetry forbids. Where it makes a site's atoms differ, the largest is given. An NQR line leaves out the hyperfine field of that order, which would split it.", "The remaining notes are on the crystal's structure and ground state.", "r²SCAN puts the magnetic metals Cr, Fe and Co too low in energy beside many of their compounds, so one that has been made can seem unstable, most of all where that element is among its competing phases.", "r²SCAN can give a metal moments that are too large, or that the real one lacks, and can choose the wrong order."], "caution": "Some of these results are doubtful; see the notes after them.", "values": {"sites": {"Co1": {"Vzz_1e21_V_per_m2": 5.06, "asymmetry": 0.0, "isotope": "59Co", "quadrupole_coupling_size_MHz": 51.4, "highest_NQR_line_MHz": 11.0}, "Co2": {"Vzz_1e21_V_per_m2": -1.59, "asymmetry": 0.0, "isotope": "59Co", "quadrupole_coupling_size_MHz": 16.1, "highest_NQR_line_MHz": 3.46}, "Rh": {"Vzz_1e21_V_per_m2": -0.53, "asymmetry": 0.0}, "Ir": {"Vzz_1e21_V_per_m2": -2.34, "asymmetry": 0.0, "Vzz_axis": "along c", "isotope": "191Ir", "quadrupole_coupling_size_MHz": 46.2, "highest_NQR_line_MHz": 23.1}}}, "structure": {"cell": {"a": 3.693, "c": 7.384}, "sites": [["Co", "2a", 0, 0, 0], ["Co", "2c", 0, 0.5, 0.25], ["Rh", "2b", 0, 0, 0.5], ["Ir", "2d", 0, 0.5, 0.75]], "relaxed_in": "r²SCAN", "starting_structure": "a calculated one from the Alexandria database"}, "ground_state": {"method": "r²SCAN", "program": "dft", "energy_above_hull_meV_per_atom": 81, "magnetic_order": "ferromagnetic"}, "notes_on_the_results": {"notes": ["By Löwdin's projections in the DFT code, Ir's d orbitals hold 7.99 electrons, and dxy + dx²−y² − (dxz + dyz)/2 − dz² is +0.04, with z along the axis of Vzz. These counts move charge from anions to cations, so they compare only between sites with like neighbours, and to about 0.03 electron. A positive imbalance makes Vzz more positive, but uneven p orbitals, which aren't counted, often outweigh it.", "The gradient at Ir is less sure than the known error says.", "At Co1, Co2 and Rh, a coarser mesh of k-points may change the gradient by up to a quarter, or by 0.04 × 10²¹ V/m² where it is small.", "The remaining notes are on the crystal's structure and ground state.", "Another structure of this formula, one built by analogy with a form of Mn₂RhIr, in space group Fm-3m, lies 26 meV per atom below the crystal."]}, "run_times": {"this_property": ["r²SCAN single point with electric field gradients (4 atoms, 21,296 k-points, spin-polarised): 3.4 min on 16 vCPUs (Intel Xeon).", "r²SCAN single point with electric field gradients on a coarser k-mesh as a check (4 atoms, 8,192 k-points, spin-polarised): 3.0 min on 4 vCPUs (Intel Xeon).", "r²SCAN single point (4 atoms, 4,800 k-points, spin-polarised): 5.6 min on 4 vCPUs (Intel Xeon).", "Together these used 88 vCPU-minutes."]}}